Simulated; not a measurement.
{"formula": "SnBi2", "space_group": "C2/m", "property": "relaxed structure and formation energy", "method": {"name": "r²SCAN+rVV10", "program": "dft"}, "notes": ["The hull is built from a list of measured and predicted phases of these elements, in the same method. Most of those were relaxed by a learned potential and then loosely by DFT, which in a few left the potential's cell as it was.", "Without spin–orbit coupling, which lowers free atoms of Tl, Pb, Bi and Po, the cohesive energy is too high.", "The states at the Fermi level are averaged over about 0.1 eV.", "A label such as Bi1 counts that element's sites, in the structure's order.", "The formation energy is relative to grey Sn and rhombohedral Bi.", "Our list of phases has no other structure of this formula, so none was compared."], "caution": "Some of these results are doubtful; see the notes after them.", "structure": {"cell": {"a": 13.481, "b": 4.464, "c": 6.351, "beta": 90.47}, "sites": [["Sn", "4i", 0.1675, 0, 0.2517], ["Bi", "4i", 0.1714, 0, 0.7474], ["Bi", "4i", 0.4946, 0, 0.7556]], "relaxed_in": "r²SCAN+rVV10", "before_relaxation": {"source": "a calculated one from the Open Quantum Materials Database", "space_group": "C2/m", "cell": {"a": 13.66, "b": 4.583, "c": 6.142, "beta": 95.56}, "sites": [["Sn", "4i", 0.204, 0, 0.283], ["Bi", "4i", 0.1354, 0, 0.7718], ["Bi", "4i", 0.4625, 0, 0.746]]}}, "values": {"formation_energy_eV_per_atom": 0.074, "energy_above_hull_meV_per_atom": 74, "cohesive_energy_eV_per_atom": 2.78, "band_gap_eV": 0.0, "states_at_fermi_level_per_eV_per_atom": 0.5, "unenhanced_sommerfeld_coefficient_mJ_per_K2_per_mol_of_atoms": 1.18, "density_g_per_cm3": 9.33, "volume_Å3_per_atom": 31.85, "magnetic_order": "none", "formation_energy_with_spin_orbit_eV_per_atom": 0.068, "band_gap_with_spin_orbit_eV": 0.0, "states_at_fermi_level_with_spin_orbit_per_eV_per_atom": 0.52, "dimensions_of_bonding": 3, "is_polar": false, "nearest_neighbours_Å": {"Bi–Bi": 3.11, "Sn–Bi": 3.11}, "neighbours": {"Sn": "6 Bi at 3.11 to 3.20 Å [octahedron]", "Bi1": "4 Sn (2 at 3.11, 1 at 3.15 and 1 at 3.20 Å) and 2 Bi at 3.27 Å", "Bi2": "4 Bi (1 at 3.11, 1 at 3.25 and 2 at 3.27 Å) and 2 Sn at 3.12 Å"}, "lowest_mixture_of_other_formulas": [{"formula": "Bi", "share_of_atoms": 0.667}, {"formula": "Sn", "share_of_atoms": 0.333}], "energy_above_that_mixture_meV_per_atom": 74}, "notes_on_the_results": {"notes": ["DFT reaches this structure both by itself and after a learned potential has taken the relaxation's first steps. No distortion of lower symmetry was looked for, except any that an order of spins or orbitals brings, so the crystal may be unstable against one.", "The values with spin–orbit coupling rest on a further run, with no atom moved. All the others leave it out. The coupling's change in the states at the Fermi level is only rough, above all near a band's edge, since its tetrahedra aren't corrected for the bands' curvature.", "The crystal's relaxation moved far from the starting structure.", "No moments survive from a start with parallel spins."], "on_the_method": {"known_error": "On compounds with a large volume per atom in our tests, it missed measured formation enthalpies by 0.06 eV per atom and volumes by 1.7% on average. Its competing phases and elements may have used any of our builds. Put on one zero, their energies agreed within 0.13 meV per atom in nine of ten, but about one magnetic run in fifty ended in another state."}}, "run_times": {"relaxation_and_ground_state": ["The learned potential PET-MAD, first guess at the structure, which DFT may not use (6 atoms): 13 s on 4 vCPUs (AMD EPYC).", "r²SCAN+rVV10 single point, 4 runs (6 atoms): from 11 s (162 k-points, light settings) to 18 s (162 k-points, spin-polarised, light settings) on 4 vCPUs (Intel Xeon), summing to 57 s.", "r²SCAN+rVV10 relaxation, 4 runs (6 atoms): from 9 s (192 k-points, 7 steps) to 31 s (192 k-points, 12 steps) on 16 vCPUs, summing to 79 s.", "r²SCAN+rVV10 relaxation, 2 runs (6 atoms): 20 s (72 k-points, 5 steps) and 33 s (80 k-points, 7 steps) on 4 vCPUs (Intel Xeon).", "r²SCAN+rVV10 single point with band energies (6 atoms, 216 k-points, bands at 316 k-points): 8 s on 16 vCPUs (Intel Xeon).", "r²SCAN+rVV10 single point with density of states (6 atoms, 135 k-points, 1,080-point k-mesh for the density of states): 7 s on 16 vCPUs (Intel Xeon).", "r²SCAN+rVV10+SOC single point with density of states (6 atoms, 135 k-points, 1,080-point k-mesh for the density of states): 16 s on 16 vCPUs (AMD EPYC).", "Together these used 38 vCPU-minutes."]}}